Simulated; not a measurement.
{"film": "amorphous SiO₂ of ordinary density, built by bond switching", "guest": "Na", "method": "Plane-wave PAW DFT in our DFT code, at Γ, in fixed periodic cells with one added atom of the guest. Many starts were proposed by a learned potential, and r²SCAN found every structure here, with a cutoff of 330 eV, coarse grids and a held total spin. Energies are single points at those structures, with a free spin and the program's search for lower electronic states, in r²SCAN, r²SCAN+rVV10 and PBEsol at 570 eV, and in HSE06 and DD-PBE0 at 510 eV. (The cutoffs are smooth, and the program's warnings quote their upper ends, 10% higher.) Another method may prefer another site, spin or path than r²SCAN's. DD-PBE0 is PBE0 with 1/ε∞ of exact exchange, here 0.47. A full shell with a wide gap was tested for a magnetic state only in r²SCAN. There is no spin–orbit coupling, and no thermal or zero-point term. A cell's highest filled and lowest empty Kohn–Sham levels are given where they lie at the guest, shifted for its images, which can put them outside the gap.", "cells": "The film is modelled by 5 periodic cells, with no surface, which were chosen from 12 for a low energy and a wide gap. Each was built from chosen groups, with no dangling bond, by Wooten, Winer and Weaire's bond switching on our own rough springs, at a chosen 2.2 g/cm³, so its chemistry is assumed, and a deposited film has more defects. The learned potential PET-MAD-S 1.6 then relaxed each, with or without a brief anneal, and kept whichever of 50 or more local disturbances lowered it, and r²SCAN+rVV10 relaxed it to zero stress. This record uses 2 of them.", "check_against_measurements": "We found no measured energy of solution or charge level to check these against. Ten ions' bonds in silica, two silicate glasses and As₂Se₃ were a mean of 3.7% from those in X-ray absorption, and mostly too long, which missed our mark of 3%. The measured ions have compensating charges nearby, which these lack, and six are in a glass of another composition.", "known_errors": "Cells scatter by a median 0.14 eV, and in 10 trials another seed's first search moved the stablest energy by a mean of 0.15 eV (each about 6% of a typical one), and at worst by 0.65 eV. In cells four times as large, 9 energies at charge +1 moved by a mean of 0.02 eV (about 1%), 16 at +2 by 0.10 eV (2%), and 10 at higher charges by 0.25 eV (5%), and at worst by 0.53 eV. About a tenth of charged sites have a potential that is centred away from the guest, and can be further off. VASP's r²SCAN, at the same structures, differed from 21 energies of solution by a mean of 0.04 eV (1.5%). A search twice as hard found a site over 0.1 eV lower for 16 of 81 charges, and ended that much higher for 3. Real films have rarer and deeper sites, and other defects, than a few small cells do, and their density may differ.", "film_alone": {"atoms_in_a_cell": {"Si": 36, "O": 72}, "density_g_per_cm3": 2.27, "r²SCAN_permittivity_at_Γ_as_a_median_of_three_cells": {"static": 3.81, "optical": 2.13}, "gap_at_Γ_eV": {"r²SCAN": 6.45, "r²SCAN+rVV10": 6.32, "PBEsol": 5.72, "HSE06": 7.55, "DD-PBE0": 10.63}}, "definitions": "An energy of solution is that of moving one atom from its own crystal (bcc Na, relaxed in each semilocal method on a dense mesh), or from the vacuum, to the lowest site found in a cell. Any electrons go to or from the middle of that method's gap. A real contact sets another Fermi level, and each eV higher adds the charge × 1 eV, so a negative energy needn't mean that the metal dissolves. A charge is the whole cell's, and needn't be the guest's oxidation state. Its images are corrected by Kumagai and Oba's scheme. Charges from 0 to +1 were tried. A learned potential relaxed over 100 starts in a cell, in its voids and its bonds, and at each charge r²SCAN relaxed the lowest few and some others. In cell 2 r²SCAN also started from low sites found there for Ca. The guest replaces no atom, so a slow reaction with the film could end lower. A charge has values only if r²SCAN leaves no loose electron, hole or spin in the film in at least half of the cells, though the film's own bonds may take up or give a pair of electrons. A level under 0 or over the gap lies in a band. Two of the film's atoms count as bonded up to 0.33 Å over their covalent radii's sum, unless both are Si, Ge, B or P and they share two or more N, O or C neighbours. A bond is listed as broken or made only if their distance also changes by over 0.5 Å, and a metal's contacts with metals, Si or Ge aren't listed.", "references'_moments_μB": {"the_free_atom": 1.0}, "methods_agree_on": {"the_stablest_charge": true, "the_sign_from_its_crystal": true, "the_sign_from_the_free_atom": true}, "doubts": ["Some of these results are doubtful; see the notes after them."], "notes_on_the_results": {"doubts": ["At charge 0 in cell 2, in r²SCAN, r²SCAN+rVV10, PBEsol and HSE06, an electron lies in the film, away from the guest.", "At charge 0 in cell 2, in DD-PBE0, much of the spin lies in the film, away from the guest.", "At charge 0 in cell 2, the program questions the state or energy in HSE06 (gap_may_close)."]}, "run_times": ["the guest's starting places, by geometry alone, 2 runs: 12 to 13 s each on 4 vCPUs (AMD EPYC).", "relaxations with a learned potential, and not DFT, 8 runs (109 atoms): 5 to 29 s each on one shared H100.", "relaxations at each charge, in r²SCAN at the searches' cutoff, in our DFT code, 2 runs (109 atoms): 357 to 640 s each on 8 vCPUs (AMD EPYC).", "single points in r²SCAN, then r²SCAN+rVV10, then PBEsol, with the search for lower states, in our DFT code, 6 runs (108 to 109 atoms): 44 to 266 s each on 8 vCPUs (AMD EPYC).", "single points in HSE06, then DD-PBE0, with the search for lower states, in our DFT code, 6 runs (108 to 109 atoms): 12 to 28 s each on one H200.", "relaxations of the film with the guest taken out, in r²SCAN at the searches' cutoff, in our DFT code, 2 runs (108 atoms): 79 to 104 s each on 4 vCPUs (Intel Xeon).", "relaxations at each charge, in r²SCAN at the searches' cutoff, in our DFT code, 2 runs (109 atoms): 89 to 114 s each on 4 vCPUs (AMD EPYC 9755).", "the free atom in r²SCAN, in our DFT code (1 atoms): 24 s on 8 vCPUs (AMD EPYC).", "the free atom in r²SCAN+rVV10, in our DFT code (1 atoms): 30 s on 8 vCPUs (AMD EPYC).", "the free atom in PBEsol, in our DFT code (1 atoms): 10 s on 8 vCPUs (AMD EPYC).", "the free atom in HSE06, in our DFT code (1 atoms): 23 s on 8 vCPUs (AMD EPYC).", "the free atom in DD-PBE0, in our DFT code (1 atoms): 27 s on 8 vCPUs (AMD EPYC).", "the guest's own crystal, relaxed in r²SCAN, in our DFT code (1 atoms): 10 s on 8 vCPUs (AMD EPYC).", "the guest's own crystal, relaxed in r²SCAN+rVV10, in our DFT code (1 atoms): 10 s on 8 vCPUs (AMD EPYC).", "the guest's own crystal, relaxed in PBEsol, in our DFT code (1 atoms): 8 s on 8 vCPUs (AMD EPYC)."]}